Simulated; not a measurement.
{"formula": "Cs3Sb2", "space_group": "C2/c", "property": "magnetic ground state among collinear orders", "method": {"name": "r²SCAN+rVV10", "program": "dft", "known_error": "On metals with no moment on V to Ni or in an f shell in our tests, it told rightly whether a magnet has a net moment or is an antiferromagnet in 4 of 7, gave moments to 7 of 18 that have no magnetic order, and made weak magnets' moments several times too large. Its competing phases and elements may have used any of our builds. Put on one zero, their energies agreed within 0.13 meV per atom in nine of ten, but about one magnetic run in fifty ended in another state."}, "notes": ["The moments are spins alone, and a site's is that within a sphere whose radius is about 0.4 of its atom's shortest bond.", "The values with spin–orbit coupling rest on a further run, with no atom moved and the spins started along c. All the others leave it out."], "caution": "Some of these results are doubtful; see the notes after them.", "structure": {"cell": {"a": 9.866, "b": 10.001, "c": 10.027, "beta": 103.63}, "sites": [["Cs", "4e", 0, 0.1641, 0.25], ["Cs", "8f", 0.2148, 0.4533, 0.988], ["Sb", "8f", 0.0919, 0.2191, 0.6644]], "relaxed_in": "r²SCAN+rVV10", "starting_structure": "a calculated one, made by putting other elements into a structure from the Materials Project or the Crystallography Open Database and relaxing it with the learned potential PET-OMat"}, "values": {"magnetic_order": "ferromagnetic", "kind_of_order_is_decided_in_this_method": false, "net_moment_μB_per_formula_unit": 1.0, "magnetisation_T": 0.048, "site_moments_μB": {"Sb": 0.15}, "spin_polarisation_at_fermi_level_percent": -99, "whole_band_gap_of_the_insulating_spin_eV": 1.12, "with_spin_orbit": {"sizes_of_spin_moments_μB": {"Sb": 0.13}, "net_spin_moment_μB_per_formula_unit": 0.9}, "without_it_on_the_same_k_points": {"sizes_of_spin_moments_μB": {"Sb": 0.15}, "net_spin_moment_μB_per_formula_unit": 1.0}, "list_of_orders": [{"order": "parallel spins", "energy_meV_per_magnetic_atom": 0}, {"order": "no moments", "energy_meV_per_magnetic_atom": 36}]}, "ground_state": {"method": "r²SCAN+rVV10", "program": "dft", "energy_above_hull_meV_per_atom": 21}, "notes_on_the_results": {"notes": ["By their coarse meshes of k-points, the list's energies can be several meV off.", "The polarisation is averaged over about 0.1 eV, and is negative since it favours the minority spin.", "The magnetic order is undecided, since a rougher run with opposed spins, which are slight within the atomic spheres, ended near or below parallel spins and wasn't followed up. The values are for the lowest of the other states. DFT often gives a metal weak moments that the real one lacks, so this one's may not be real.", "No state is clearly lower than this one, of those found from 11 collinear starts. The list's distances and energies, per Sb, are from rougher runs with fewer k-points, on the structure relaxed from parallel spins. With the two compared states relaxed and with the full k-points, the best other state lies 34 meV per Sb higher. One rougher run, whose opposed spins are slight within the atomic spheres, ended 0.5 meV per Sb above parallel spins, and isn't counted among the other states. So parallel spins may lead by less or not at all.", "It is a half-metal, with its gap in the majority spin."]}}